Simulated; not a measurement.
{"subject": "A step of wet etching: the Si–O bond of Si(CH₃)₃–OSiH₃, attacked in water by NH₂OH, by its O, with 3 further water molecules", "context": "The cluster is a free molecule that stands for one site of a low-k organosilicate, with no lattice to hold it. The etchant is met in hydroxylamine strippers. Clusters and etchants are crossed systematically, so this needn't be a workable etch, and one step's rate isn't a film's etch rate.", "cluster_smiles": "C[Si:1](C)(C)[O:2][SiH3]", "etchant_smiles": "[OH:3]N", "numbered_atoms": "1 is the centre, 2 leaves it, and 3 or an atom like it attacks. Protons on N, O, S and halogens are free to move, so the names are of the starting forms.", "total_charge": 0, "method": {"search": "A learned potential (OrbMol-v2), with a correction for the solvent that we fitted to DFT, searched at random for the complexes, intermediates and saddles, with protons passing directly or by way of the other molecules. It kept only paths on which the named etchant breaks the named bond, though a water may bind the centre too, and which leave the cluster's other bonds whole. So an attack by another of the molecules, on another bond or on a capping group may be faster. Most of that search ran on a quicker network that we taught to copy the potential, which then refined the lowest. All structures are closed shells, so no path by way of radicals, or of the solid's own electrons and holes, was searched.", "structures_and_vibrations": "B3LYP-D4 in PySCF, in a C-PCM continuum of water with SMD's radii (but at least 2 Å for metals), then converged the lowest candidates, followed each saddle downhill to both its ends by relaxations in short steps, and gave the vibrations, by differences of its forces. Its basis is def2-SVP on H to F, and def2-TZVP on heavier atoms without the main groups' f functions, with diffuse functions on N, chalcogens and halogens. Every structure, vibration and energy here is from DFT or beyond. ", "energies": "Final energies are single points by PySCF, in the def2-TZVPD basis with density fitting, in SMD's continuum of water at 25 °C, with SMD18's radii for Br and I and at least 2 Å for each metal. Elements past Kr have def2's scalar-relativistic core potentials, and there is no other relativity, no spin–orbit coupling and no counterpoise correction. The second continuum is C-PCM, with 1.2 times the van der Waals radii (1.32 Å for H, and at least 2.4 Å for metals) and no surface tensions. The values in a vacuum are on the same structures. There most ions with two or more negative charges don't bind their last electrons, which only the basis holds in. CCSD(T) is a composite estimate of its basis limit in a vacuum, with ωB97M-V's solvation energy added: Hartree–Fock in quadruple zeta, MP2's correlation extrapolated from triple and quadruple zeta (both by PySCF), and Psi4's DLPNO-CCSD(T) less its local MP2 in triple zeta, with its normal cut-offs, but for a tight one on pairs and looser ones on triples. The bases are jun-cc-pV(n+d)Z for H, B to F and Al to Cl, cc-pwCVnZ for the d block, and aug-cc-pwCVnZ less its highest diffuse shell for the heavier p block, with core potentials from Cu on. The d block's outer cores and the heavier p block's d shells are correlated, and other cores are frozen. On 14 small reactions of ours, the local approximation was 0.014 eV (0.6% of their mean size) from canonical CCSD(T) on average, and at most 0.04 eV (3%), and bound every complex a little too weakly.", "charges_and_bond_orders": "Charges, Wiberg's bond orders (both in intrinsic atomic orbitals) and frontier levels are ωB97M-V's in SMD. Atoms are numbered by their lines in that point's own structure, and angles are in degrees.", "free_energies": "A free energy adds to each method's energy the zero-point and thermal terms of a rigid rotor and harmonic oscillator, with Grimme's free-rotor entropy for soft modes, at 1 mol/L. Each state is the lowest arrangement that was found for it, with no symmetry number or entropy of conformers, so values are for one bond. Changes of conformer and of hydrogen bonds, the moves of protons away from an intermediate's centre or within the reactants' and products' complexes, and a metal's uptake of water are all taken to be fast.", "barriers_and_rates": "The barrier is the largest rise in free energy along the path, from the separate reactants, their complex, or any intermediate that is reached before that rise's top. B3LYP-D4, with estimated thermal terms, judges which minima off the path are so reached. But where such a minimum seemed deep enough to raise the barrier, and its way in lay within about 30 kJ/mol of that top, ωB97M-V at 25 °C settles it for all methods. Every method's barrier is along the path that is lowest by ωB97M-V, which needn't be its own lowest. Rates are Eyring's, with no tunnelling or recrossing. The continuum is that of pure water at 25 °C at every temperature, which is a rough stand-in for a hot or concentrated bath, and its own entropy is counted in the energy. Bringing molecules together costs a gas's entropy here, so a barrier from the separate reactants probably grows too fast with temperature, by roughly 15 kJ/mol in 100 K, and these rates give no reliable activation energy."}, "known_errors": "These calculations missed their check against measurements, in every method. On 31 measured rates of molecules in water, ωB97M-V's barriers are 13 kJ/mol (17%) off on average, which is over a hundredfold in rate. It orders 49 of 53 clearly different pairs of molecules' rates rightly, but its differences are about as far off as the measured ones are large. Against 19 etch rates of Si, Ge and their compounds, each taken as one site's barrier, it's 27 kJ/mol (30%) off, and orders only 16 of 21 clear pairs rightly, so it doesn't predict selectivities. Its 22 activation energies are 30 kJ/mol (51%) too low on average. No molecule tested an oxidation, fluoride's attack on Si, or any bond of Si or Ge but Si–O, and nothing tested HfO₂, ZrO₂, a low-k film or any III–V compound but AlN. For Si–O bonds, ωB97M-V's barriers are 13 kJ/mol (19%) too high on average for four methylsiloxanes with H₃O⁺ and OH⁻, but 30 (30%) too low against six etch rates of silica. In our own tests, three new searches in place of the one, with an earlier and less thorough way of following them up, moved 102 barriers by 4 kJ/mol (6%) on average, 13 of them by over 10, and by at most 26. Converging and vibrating the structures again in a triple-zeta basis on every atom moved 21 smaller cases' barriers by 1.2 kJ/mol (1.4%) on average, and by at most 4. The forces leave out the grid's response. Adding it, on a finer grid, moved 34 structures' free energies by 0.3 kJ/mol on average (0.4% of a typical barrier), and by at most 3.", "separate_reactants": {"about": "The zero of every level is the cluster alone at 1 mol/L, and the etchant together with its waters at 1 mol/L, each in the continuum.", "cluster": {"centre": "Si2", "centre's_charge": 1.59, "centre's_neighbours": [{"atoms": "Si2–O5", "group": "O(Si), which leaves", "length_ang": 1.673, "bond_order": 0.7, "charge": -1.01, "hydrogen_bonds_accepted": 0}, {"atoms": "Si2–C1", "group": "CH₃", "length_ang": 1.865, "bond_order": 0.82, "charge": -0.92, "angle_from_the_leaving_atom": 108}, {"atoms": "Si2–C3", "group": "CH₃", "length_ang": 1.862, "bond_order": 0.84, "charge": -0.91, "angle_from_the_leaving_atom": 107}, {"atoms": "Si2–C4", "group": "CH₃", "length_ang": 1.865, "bond_order": 0.82, "charge": -0.92, "angle_from_the_leaving_atom": 108}], "highest_filled_eV": -10.222, "lowest_empty_eV": 1.002}, "etchant_with_its_waters": {"molecules": "H₃NO + 3 H₂O", "highest_filled_eV": -10.059}}, "mechanism": "associative: the centre takes a new group, and the bond breaks afterwards", "lowest_path_found": [{"point": "the reactants' complex", "molecules": "Si₂C₃H₁₂O + H₃NO + 3 H₂O", "free_energy_at_25_C_kJ_per_mol": {"ωB97M-V": 29.4, "PBE0-D3(BJ)": 29.3, "r²SCAN-D4": 27.5, "LC-ωPBE-D3(BJ)": 30.3, "ωB97M-V in C-PCM": 38.6}, "energy_without_thermal_terms_by_ωB97M-V_kJ_per_mol": -30.0, "centre": "Si2", "centre's_charge": 1.57, "centre's_neighbours": [{"atoms": "Si2–O5", "group": "O(Si), which leaves", "length_ang": 1.696, "bond_order": 0.67, "charge": -0.99, "hydrogen_bonds_accepted": 2}, {"atoms": "Si2–C1", "group": "CH₃", "length_ang": 1.862, "bond_order": 0.84, "charge": -0.91, "angle_from_the_leaving_atom": 107}, {"atoms": "Si2–C3", "group": "CH₃", "length_ang": 1.858, "bond_order": 0.85, "charge": -0.9, "angle_from_the_leaving_atom": 106}, {"atoms": "Si2–C4", "group": "CH₃", "length_ang": 1.862, "bond_order": 0.84, "charge": -0.91, "angle_from_the_leaving_atom": 108}]}, {"point": "saddle 1", "what": "Between the two ends of its descents, Si2–O7 forms.", "unstable_mode_per_cm": "72i", "that_mode_mostly_changes": ["Si2–O7"], "free_energy_at_25_C_kJ_per_mol": {"ωB97M-V": 88.8, "PBE0-D3(BJ)": 97.5, "r²SCAN-D4": 94.6, "LC-ωPBE-D3(BJ)": 91.9, "ωB97M-V in C-PCM": 111.3}, "energy_without_thermal_terms_by_ωB97M-V_kJ_per_mol": 39.3, "centre": "Si2", "centre's_charge": 1.51, "centre's_neighbours": [{"atoms": "Si2–O5", "group": "O(Si), which leaves", "length_ang": 1.778, "bond_order": 0.55, "charge": -0.99, "hydrogen_bonds_accepted": 2}, {"atoms": "Si2–C1", "group": "CH₃", "length_ang": 1.869, "bond_order": 0.85, "charge": -0.88, "angle_from_the_leaving_atom": 97}, {"atoms": "Si2–C3", "group": "CH₃", "length_ang": 1.879, "bond_order": 0.84, "charge": -0.88, "angle_from_the_leaving_atom": 97}, {"atoms": "Si2–C4", "group": "CH₃", "length_ang": 1.879, "bond_order": 0.84, "charge": -0.89, "angle_from_the_leaving_atom": 99}, {"atoms": "Si2–O7", "group": "O(N)", "length_ang": 2.425, "bond_order": 0.18, "charge": -0.75, "hydrogen_bonds_accepted": 0, "angle_from_the_leaving_atom": 177}]}, {"point": "intermediate 1", "what": "an adduct", "molecules": "Si₂C₃H₁₅NO₂ + 3 H₂O", "free_energy_at_25_C_kJ_per_mol": {"ωB97M-V": 83.2, "PBE0-D3(BJ)": 90.5, "r²SCAN-D4": 85.3, "LC-ωPBE-D3(BJ)": 87.1, "ωB97M-V in C-PCM": 101.0}, "energy_without_thermal_terms_by_ωB97M-V_kJ_per_mol": 23.9, "centre": "Si2", "centre's_charge": 1.5, "centre's_neighbours": [{"atoms": "Si2–O5", "group": "O(Si), which leaves", "length_ang": 1.821, "bond_order": 0.5, "charge": -1.0, "hydrogen_bonds_accepted": 2}, {"atoms": "Si2–C1", "group": "CH₃", "length_ang": 1.875, "bond_order": 0.84, "charge": -0.88, "angle_from_the_leaving_atom": 94}, {"atoms": "Si2–C3", "group": "CH₃", "length_ang": 1.886, "bond_order": 0.83, "charge": -0.89, "angle_from_the_leaving_atom": 96}, {"atoms": "Si2–C4", "group": "CH₃", "length_ang": 1.886, "bond_order": 0.83, "charge": -0.88, "angle_from_the_leaving_atom": 94}, {"atoms": "Si2–O7", "group": "O(N)", "length_ang": 2.185, "bond_order": 0.27, "charge": -0.69, "hydrogen_bonds_accepted": 0, "angle_from_the_leaving_atom": 177}]}, {"point": "saddle 2", "what": "Between the two ends of its descents, Si2–O5 breaks.", "unstable_mode_per_cm": "75i", "that_mode_mostly_changes": ["Si2–O5"], "free_energy_at_25_C_kJ_per_mol": {"ωB97M-V": 109.8, "PBE0-D3(BJ)": 113.8, "r²SCAN-D4": 107.9, "LC-ωPBE-D3(BJ)": 110.5, "ωB97M-V in C-PCM": 131.9}, "energy_without_thermal_terms_by_ωB97M-V_kJ_per_mol": 57.7, "centre": "Si2", "centre's_charge": 1.52, "centre's_neighbours": [{"atoms": "Si2–O5", "group": "O(Si), which leaves", "length_ang": 2.62, "bond_order": 0.12, "charge": -1.04, "hydrogen_bonds_accepted": 2}, {"atoms": "Si2–C1", "group": "CH₃", "length_ang": 1.861, "bond_order": 0.87, "charge": -0.88, "angle_from_the_leaving_atom": 84}, {"atoms": "Si2–C3", "group": "CH₃", "length_ang": 1.871, "bond_order": 0.85, "charge": -0.88, "angle_from_the_leaving_atom": 80}, {"atoms": "Si2–C4", "group": "CH₃", "length_ang": 1.869, "bond_order": 0.86, "charge": -0.89, "angle_from_the_leaving_atom": 83}, {"atoms": "Si2–O7", "group": "O(N)", "length_ang": 1.803, "bond_order": 0.55, "charge": -0.61, "hydrogen_bonds_accepted": 0, "angle_from_the_leaving_atom": 177}]}, {"point": "the products' complex", "molecules": "SiC₃H₁₁NO + SiH₄O + 3 H₂O", "free_energy_at_25_C_kJ_per_mol": {"ωB97M-V": 46.0, "PBE0-D3(BJ)": 44.2, "r²SCAN-D4": 43.4, "LC-ωPBE-D3(BJ)": 47.0, "ωB97M-V in C-PCM": 55.1}, "energy_without_thermal_terms_by_ωB97M-V_kJ_per_mol": -4.3, "centre": "Si2", "centre's_charge": 1.57, "centre's_neighbours": [{"atoms": "Si2–O5", "group": "OH(Si), which leaves", "length_ang": 3.979, "bond_order": 0, "charge": -0.91, "hydrogen_bonds_accepted": 1}, {"atoms": "Si2–C1", "group": "CH₃", "length_ang": 1.861, "bond_order": 0.83, "charge": -0.91}, {"atoms": "Si2–C3", "group": "CH₃", "length_ang": 1.858, "bond_order": 0.86, "charge": -0.9}, {"atoms": "Si2–C4", "group": "CH₃", "length_ang": 1.862, "bond_order": 0.84, "charge": -0.9}, {"atoms": "Si2–O7", "group": "O(N)", "length_ang": 1.711, "bond_order": 0.66, "charge": -0.62, "hydrogen_bonds_accepted": 1}]}], "barrier": {"at_25_C_kJ_per_mol": {"ωB97M-V": 109.8, "PBE0-D3(BJ)": 113.8, "r²SCAN-D4": 107.9, "LC-ωPBE-D3(BJ)": 110.5, "ωB97M-V in C-PCM": 131.9}, "range_over_the_methods_kJ_per_mol": 24.0, "that_range_as_percent_of_ωB97M-V's_barrier": 22, "by_ωB97M-V_it_runs": "from the separate reactants to saddle 2", "its_parts_by_ωB97M-V_kJ_per_mol": {"energy_in_a_vacuum": 208.5, "the_continuum": -150.8, "zero_point_energy": 3.7, "thermal_enthalpy": 3.4, "minus_T_times_entropy": 45.0}, "the_same_rise_by_the_structures'_B3LYP-D4_kJ_per_mol": 121.8}, "rates": [{"celsius": 25, "barrier_by_ωB97M-V_kJ_per_mol": 109.8, "log10_of_the_rate_per_second_with_1_mol_per_L_of_etchant": {"ωB97M-V": -6.4, "PBE0-D3(BJ)": -7.1, "r²SCAN-D4": -6.1, "LC-ωPBE-D3(BJ)": -6.6, "ωB97M-V in C-PCM": -10.3}, "log10_of_the_dilute_rate_constant_from_the_separate_reactants_by_ωB97M-V_L_per_mol_s": -6.4}, {"celsius": 80, "barrier_by_ωB97M-V_kJ_per_mol": 119.0, "log10_of_the_rate_per_second_with_1_mol_per_L_of_etchant": {"ωB97M-V": -4.7, "PBE0-D3(BJ)": -5.3, "r²SCAN-D4": -4.5, "LC-ωPBE-D3(BJ)": -4.9, "ωB97M-V in C-PCM": -8.0}}], "net_reaction": {"about": "That bond's reaction with the neutral reagent, between separate molecules in the continuum with no explicit water, each at 1 mol/L but for water, which is pure. Against eight measured equilibria, ωB97M-V's net reactions are 28 kJ/mol (109%) too favourable for the four in which HF replaces a borate's OH, and 6 (47%) off on average for the rest.", "smiles": "C[Si](C)(C)O[SiH3] + NO >> C[Si](C)(C)ON + O[SiH3]", "free_energy_at_25_C_kJ_per_mol": {"ωB97M-V": 17.8, "PBE0-D3(BJ)": 20.3, "r²SCAN-D4": 17.5, "LC-ωPBE-D3(BJ)": 21.6, "CCSD(T)": 18.7, "ωB97M-V in C-PCM": 21.3}, "energy_without_thermal_terms_by_ωB97M-V_kJ_per_mol": 20.5}, "starts_in_the_search": 8529, "series": ["Si–OSiH₃, with OH or CH₃ on the centre, in which what changes is the number of CH₃ groups on the centre", "Si–OSiH₃, with F or CH₃ on the centre, in which what changes is the number of CH₃ groups on the centre", "Si–OSiH₃, with OSiH₃ or CH₃ on the centre, in which what changes is the number of CH₃ groups on the centre", "Si(CH₃)₂R–OSiH₃, in which what changes is the group R on the centre", "Si(CH₃)₃–OSiH₃ with each etchant"], "structures_ang": {"the separate cluster": ["C 0.764 1.252 1.228", "Si 0.421 -0.185 0.090", "C 1.201 -1.754 0.718", "C 0.972 0.202 -1.650", "O -1.230 -0.450 0.065", "Si -2.669 0.259 -0.264", "H 1.847 1.455 1.278", "H 0.409 1.042 2.251", "H 0.264 2.168 0.873", "H 2.298 -1.651 0.758", "H 0.963 -2.605 0.058", "H 0.844 -1.995 1.733", "H 0.472 1.108 -2.032", "H 0.740 -0.631 -2.334", "H 2.061 0.376 -1.682", "H -2.909 1.408 0.646", "H -3.740 -0.747 -0.069", "H -2.708 0.747 -1.667"], "the reactants' complex": ["C 0.576 2.853 -1.235", "Si 0.327 1.779 0.265", "C -1.472 1.414 0.558", "C 1.138 2.504 1.776", "O 1.070 0.288 -0.055", "Si 2.645 -0.204 -0.232", "O -2.988 -1.654 -1.010", "N -2.849 -1.919 0.386", "O -0.465 -1.358 -1.972", "O -0.231 -1.987 1.314", "O 0.611 -3.608 -0.731", "H 0.126 2.391 -2.128", "H 1.648 3.016 -1.434", "H 0.106 3.839 -1.085", "H -1.611 0.756 1.431", "H -1.930 0.928 -0.318", "H -2.014 2.355 0.749", "H 0.672 3.470 2.032", "H 1.028 1.832 2.643", "H 2.213 2.681 1.610", "H 3.541 0.975 -0.288", "H 3.017 -1.062 0.917", "H 2.758 -0.982 -1.487", "H -2.062 -1.533 -1.346", "H -3.385 -1.190 0.867", "H -3.349 -2.796 0.556", "H -0.048 -2.206 -1.690", "H -0.026 -0.697 -1.403", "H 0.161 -1.164 0.970", "H -1.180 -1.955 0.995", "H 1.578 -3.659 -0.751", "H 0.393 -3.107 0.096"], "saddle 1": ["C 1.412 0.706 1.039", "Si 0.020 -0.153 0.134", "C 0.458 -1.253 -1.325", "C -1.687 0.631 0.169", "O -0.238 -1.452 1.320", "Si -1.119 -2.841 1.226", "O 0.446 1.672 -1.405", "N -0.379 1.724 -2.519", "O 2.014 -2.287 2.831", "O 0.865 3.533 -4.344", "O -0.790 -0.305 3.863", "H 2.287 0.038 1.092", "H 1.106 0.924 2.075", "H 1.722 1.646 0.564", "H -0.413 -1.861 -1.624", "H 1.251 -1.953 -1.014", "H 0.817 -0.716 -2.213", "H -1.620 1.720 0.314", "H -2.303 0.213 0.981", "H -2.227 0.453 -0.775", "H -2.338 -2.643 0.400", "H -0.319 -3.939 0.628", "H -1.521 -3.235 2.598", "H -1.338 2.021 -2.277", "H -0.463 0.803 -2.981", "H -0.006 2.395 -3.228", "H 1.284 -1.913 2.293", "H 1.849 -1.945 3.722", "H 1.679 3.865 -3.931", "H 0.351 4.333 -4.537", "H -0.567 -0.665 2.978", "H -0.233 0.483 3.946"], "intermediate 1": ["C 1.083 1.309 0.497", "Si -0.149 0.480 -0.648", "C 0.464 -0.609 -2.060", "C -1.929 1.105 -0.683", "O -0.510 -0.881 0.506", "Si -1.685 -2.028 0.474", "O 0.366 2.156 -1.951", "N -0.250 2.184 -3.191", "O 2.357 -1.224 3.572", "O -0.214 -0.339 3.208", "O 1.967 -2.254 0.963", "H 0.555 1.697 1.384", "H 1.626 2.141 0.030", "H 1.817 0.570 0.856", "H 0.648 -1.642 -1.730", "H 1.397 -0.215 -2.493", "H -0.283 -0.659 -2.872", "H -2.595 0.365 -1.160", "H -2.080 2.069 -1.190", "H -2.278 1.224 0.357", "H -1.998 -2.446 -0.918", "H -1.219 -3.213 1.236", "H -2.940 -1.535 1.101", "H 0.082 1.426 -3.811", "H -0.062 3.076 -3.673", "H -1.279 2.092 -3.121", "H 1.451 -0.829 3.516", "H 2.961 -0.467 3.569", "H -0.348 0.607 3.368", "H -0.298 -0.444 2.230", "H 1.135 -1.774 0.770", "H 2.207 -1.944 1.862"], "saddle 2": ["C 1.854 1.095 1.005", "Si 0.541 0.586 -0.211", "C 0.740 -1.059 -1.080", "C -1.184 1.276 -0.007", "O -0.204 -1.037 1.705", "Si -1.420 -2.069 1.487", "O 1.145 1.714 -1.482", "N 0.336 2.023 -2.574", "O 2.111 -2.175 2.283", "O -1.107 -0.037 -3.734", "O -0.542 0.760 3.597", "H 2.844 1.038 0.522", "H 1.867 0.464 1.900", "H 1.691 2.141 1.313", "H -0.222 -1.584 -1.182", "H 1.418 -1.712 -0.511", "H 1.163 -0.920 -2.088", "H -1.150 2.378 -0.042", "H -1.637 0.976 0.946", "H -1.843 0.930 -0.820", "H -2.355 -1.670 0.389", "H -0.951 -3.449 1.137", "H -2.275 -2.226 2.708", "H 0.936 2.417 -3.312", "H -0.360 2.742 -2.321", "H -0.180 1.190 -2.981", "H 1.224 -1.756 2.055", "H 1.925 -3.122 2.359", "H -2.023 0.244 -3.886", "H -1.182 -0.825 -3.172", "H -0.746 1.585 3.135", "H -0.415 0.083 2.860"], "the products' complex": ["C 0.556 1.268 0.866", "Si 0.788 1.193 -0.978", "C 2.449 1.850 -1.492", "C -0.618 2.007 -1.887", "O -2.188 -0.994 0.500", "Si -3.489 0.021 0.467", "O 0.879 -0.439 -1.486", "N -0.329 -1.209 -1.426", "O 1.835 -1.865 2.472", "O 2.773 -2.053 -0.150", "O -0.895 -1.970 2.697", "H -0.368 0.762 1.183", "H 1.405 0.799 1.388", "H 0.496 2.321 1.190", "H 3.264 1.287 -1.008", "H 2.585 1.790 -2.583", "H 2.542 2.907 -1.191", "H -1.591 1.557 -1.633", "H -0.480 1.931 -2.978", "H -0.667 3.076 -1.622", "H -3.100 1.416 0.798", "H -4.447 -0.471 1.483", "H -4.128 0.019 -0.875", "H -1.489 -0.988 -0.238", "H -0.008 -2.172 -1.283", "H -0.720 -1.188 -2.374", "H 2.077 -0.984 2.793", "H 0.847 -1.892 2.532", "H 2.430 -1.992 0.771", "H 2.180 -1.469 -0.663", "H -1.202 -2.881 2.817", "H -1.388 -1.634 1.909"]}, "run_times": ["search by a learned potential (OrbMol-v2) plus a model of solvation (32 atoms): 1,264 s on 32 vCPUs (AMD EPYC).", "convergence of saddles, with the descents to their ends, by B3LYP-D4 in C-PCM water, in PySCF, 2 runs (32 atoms): 927 to 1,076 s each on 8 vCPUs (AMD EPYC).", "relaxation of the lowest candidates by B3LYP-D4 in C-PCM water, in PySCF, 3 runs (32 atoms): 543 to 792 s each on 8 vCPUs (AMD EPYC, Intel Xeon).", "vibrations by B3LYP-D4 in C-PCM water, in PySCF, 5 runs (32 atoms): 560 to 842 s each on 32 vCPUs (AMD EPYC, Intel Xeon).", "search by a learned potential (OrbMol-v2) plus a model of solvation, 3 runs (14 to 18 atoms): 185 to 363 s each on 16 vCPUs (AMD EPYC).", "relaxation of the lowest candidates by B3LYP-D4 in C-PCM water, in PySCF, 5 runs (5 to 18 atoms): 17 to 288 s each on 4 vCPUs (AMD EPYC).", "vibrations by B3LYP-D4 in C-PCM water, in PySCF, 2 runs (17 to 18 atoms): 121 to 165 s each on 16 vCPUs (AMD EPYC).", "vibrations by B3LYP-D4 in C-PCM water, in PySCF, 3 runs (5 to 14 atoms): 15 to 194 s each on 4 vCPUs (AMD EPYC, Intel Xeon).", "search by a learned potential (OrbMol-v2) plus a model of solvation, 2 runs (5 to 6 atoms): 18 to 72 s each on 4 vCPUs (AMD EPYC).", "def2-TZVPD single points in PySCF, in four functionals in SMD water, and in ωB97M-V also in C-PCM and a vacuum, 10 runs (5 to 32 atoms): 28 to 1,592 s each on 4 vCPUs (AMD EPYC, Intel Xeon)."]}